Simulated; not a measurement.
{"formula": "Pr5Si2O8(SeO3)3F", "space_group": "P-1", "property": "point defect", "of": {"defect": "O vacancy", "site": ["O", "2i", 0.3542, 0.6904, 0.3185]}, "method": {"name": "DD-RSH-CAM supercell at one k-point, with the atoms held where r²SCAN left them after a search in PBEsol, and corrected for its size", "program": "VASP 6.6.1, with our DFT code for the band gap and the permittivities, and pydefect 0.10.1 for the correction", "known_error": "Seven anion vacancies' levels were 0.2 eV from measured ones on average."}, "notes": ["In our tests on nine oxides of Zn, Cd or main-group metals, DD-RSH-CAM's gap was always wider than the measured one, by 0.7 eV on average. So this gap may be too wide, and levels may lie nearer one edge or both than is given.", "The remaining notes are on the crystal's structure and ground state.", "Pr is calculated as trivalent, with its 4f electrons held in the core, so their moment and levels are left out. Its PAW file is pslibrary's, regenerated with an added f projector that was set by agreement with VASP.", "Pr's filled 4f level can really lie above the anions' bands, and narrow the gap greatly.", "The gap in r²SCAN is usually too narrow, unless a real 4f level lies inside it."], "caution": "Some of these results are doubtful; see the notes after them.", "structure": {"cell": {"a": 7.059, "b": 9.865, "c": 12.927, "alpha": 70.55, "beta": 76.87, "gamma": 69.47}, "sites": [["Pr", "2i", 0.0951, 0.1365, 0.3961], ["Pr", "2i", 0.298, 0.9738, 0.7365], ["Pr", "2i", 0.2983, 0.4185, 0.6228], ["Pr", "2i", 0.3107, 0.9197, 0.1441], ["Pr", "2i", 0.3524, 0.4701, 0.2605], ["Si", "2i", 0.1183, 0.7229, 0.3832], ["Si", "2i", 0.4779, 0.7941, 0.5287], ["Se", "2i", 0.0836, 0.6273, 0.8386], ["Se", "2i", 0.0869, 0.226, 0.8924], ["Se", "2i", 0.464, 0.2932, 0.0264], ["O", "2i", 0.0214, 0.9053, 0.3448], ["O", "2i", 0.0227, 0.0852, 0.8733], ["O", "2i", 0.0296, 0.6277, 0.3326], ["O", "2i", 0.0896, 0.6615, 0.5178], ["O", "2i", 0.0944, 0.8019, 0.7617], ["O", "2i", 0.0961, 0.3772, 0.2289], ["O", "2i", 0.143, 0.1614, 0.0221], ["O", "2i", 0.2456, 0.905, 0.526], ["O", "2i", 0.293, 0.5151, 0.78], ["O", "2i", 0.3224, 0.1947, 0.8112], ["O", "2i", 0.3542, 0.6904, 0.3185], ["O", "2i", 0.3626, 0.6732, 0.0881], ["O", "2i", 0.3778, 0.1703, 0.587], ["O", "2i", 0.4284, 0.1968, 0.3692], ["O", "2i", 0.4388, 0.692, 0.8711], ["O", "2i", 0.4537, 0.8987, 0.9499], ["O", "2i", 0.4916, 0.3879, 0.4418], ["F", "2i", 0.3468, 0.0482, 0.2565]], "relaxed_in": "r²SCAN", "starting_structure": "a calculated one from the Materials Project"}, "values": {"host_band_gap_eV": 7.17, "stable_charges": [2, 0], "further_charges_may_be_stable": true, "transition_levels": [{"charges": "+2/0", "above_valence_band_eV": 4.51, "below_conduction_band_eV": 2.67}]}, "ground_state": {"method": "r²SCAN", "program": "our DFT code", "energy_above_hull_meV_per_atom": 0, "magnetic_order_without_4f_moments": "none"}, "notes_on_the_results": {"notes": ["Charges from +2 to 0 were calculated, in a supercell of 112 atoms whose images lie 9.9 Å apart. There, at one mean-value k-point, away from Γ, VASP relaxed eight defect structures with PBEsol, and then, with r²SCAN, the best at each charge that the defect held. A relaxation stops, often at its first step in the second functional, once it is predicted to gain under 4 meV more in the first or 8 meV in the second, and that gain is counted. One that runs out of steps may have up to 50 meV left. The size correction (after Kumagai and Oba) uses a static permittivity of 10.9 to 17.3 by axis. Of two sites it is on the one that is lowest at a charge of +2, by 0.05 eV in PBEsol. Its other charges were started only there, and on another site its levels may differ. Of the 17 sites that O has, only three were calculated.", "VASP then ran DD-RSH-CAM on three of the defect's structures and on the perfect cell, with the atoms held. Those are the states that were stable in r²SCAN or might become so, and the hybrid hasn't tested any other charge. The valence-band top is the perfect cell's highest level, moved by r²SCAN's step from its k-point to the true top, and the gap of 7.2 eV is DD-RSH-CAM's by our DFT code. The 4f electrons of Pr are held in the core, so any band edge, level or trapping that they would bring is left out. DD-RSH-CAM's share of exact exchange falls from 100% at short range to 28% at long range, which is the inverse of the crystal's electronic permittivity, and is half way between at 0.4 Å.", "As the Fermi level rises through the gap, the defect's charge goes from +2 to 0. (+2/0) lies 4.51 eV above the valence-band top and 2.67 eV below the conduction-band bottom. It takes more than one electron at once (negative U), and there the charge +1 lies 0.54 eV higher. No negative state was found to be stable in the gap.", "Counting from the valence-band top, the study from r²SCAN's energies, in HSE06's gap of 5.6 eV, has (+2/0) at 3.54 eV. That puts (+2/0) 2.04 eV below HSE06's conduction-band bottom.", "At a charge of +2, its nearest Si (at first 1.66 Å away) moves about 0.9 Å outwards. At a charge of 0, its nearest Si (at first 1.66 Å away) moves about 0.85 Å outwards.", "At a charge of 0, DD-RSH-CAM leaves a force of 1.8 eV/Å, net of any in the perfect cell, on an atom, so that state might gain up to some tenths of an eV by relaxing.", "It didn't settle on every site, so a lower one may have been missed. No run was made at a negative charge, since the search stops where PBEsol shows no level of the defect's own for more electrons, so such a state isn't ruled out.", "The study in r²SCAN has these doubts, which the hybrid hasn't tested. With the Fermi level at the conduction-band bottom, F on O's site and a distant vacancy of F together cost 6.5 eV less, so there this vacancy may turn into such a pair."]}, "run_times": {"this_property": ["Our DFT code, r²SCAN DFPT permittivity and Born charges with their ground state (56 atoms, 18 k-points, 32-point k-mesh for the field's response in a reduced basis): 19 min on 16 vCPUs (Intel Xeon).", "Our DFT code, RPA@r²SCAN dielectric matrix at one q-point with its ground state (56 atoms, 2 k-points, 3,290 empty bands, 100 eV screening cutoff): 7.6 min on 16 vCPUs (Intel Xeon).", "Our DFT code, DD-RSH-CAM single point (56 atoms, 8 k-points): 7.7 min on 32 vCPUs (Intel Xeon).", "Our DFT code, DD-RSH-CAM's screened stand-in single point with band energies (56 atoms, 8 k-points, bands at 5 k-points): 14 min on 32 vCPUs (Intel Xeon).", "Our DFT code, r²SCAN single point (56 atoms, 18 k-points): 17 s on 16 vCPUs (AMD EPYC).", "Our DFT code, HSE06 single point with band energies (56 atoms, 8 k-points, bands at 5 k-points): 8.6 min on 32 vCPUs (AMD EPYC).", "Our DFT code, r²SCAN single point with band energies (56 atoms, 24 k-points, bands at 4 k-points): 16 s on 16 vCPUs (AMD EPYC).", "Our DFT code, r²SCAN DFPT Γ-point phonons, permittivity and Born charges with their ground state (56 atoms, 18 k-points, 32-point k-mesh for the field's response in a reduced basis): 3.9 h on 16 vCPUs (AMD EPYC).", "pydefect, finite-size charge corrections, 9 runs: 2 to 4 s each on 4 vCPUs, summing to 22 s.", "Its runs, timed or not, include those on the perfect crystal, and the semilocal search for the defect's structures."]}}